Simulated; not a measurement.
{"formula": "Ba3Sr2Au3", "space_group": "Cm", "property": "orbital make-up of the electronic states", "method": {"name": "r²SCAN, with Löwdin's projections of the states", "program": "our DFT code", "known_error": "In our tests on 61 crystals, our DFT code and VASP agreed within 0.05 eV on a centre and 1 point on a share nine times in ten, but another choice of orbitals often changes a share by 10 to 60% of itself, and typically moves a centre by 0.1 eV, or by 0.3 for an early metal's d and 0.7 for a metal's p."}, "notes": ["Our DFT code projects the states on free atoms' orbitals, made orthogonal by Löwdin's method, and our own script averages over energy, so counts and shares are approximate.", "A shell's centre is the mean energy of the middle 80% of its filled states, over all its element's atoms, and its marks are the means around their 10% and 90% points. Its count includes its share of the bonds, so a formally empty shell has one too.", "Energies are from the Fermi level, and states are counted down to −12 eV, or −17 for Ba 5p. A shell may have gaps between its marks, so its centre is a mean and needn't be a level. Weight in a distant band can pull a mark far out, and the centre too.", "Densities of states are of both spins, and are converged to about 5%, except beside narrow peaks and in dips. Those at the Fermi level are averaged over about 0.1 eV, so beside a steep edge they take in its tail.", "The rest of the states lies in shells that aren't named, such as most elements' outer s, or in no orbital, as between the atoms. Most metals' empty p shells aren't projected on, so their neighbours' counts and shares take in part of that weight.", "The empty d shells of Ba and Sr are projected on for the shares, and not for the counts.", "The d shells of Ba and Sr are wide enough to take in part of the neighbours' states, so their weight at the Fermi level can be too high.", "These states are calculated without spin–orbit coupling, which would split Au 5d and Ba 5p."], "structure": {"cell": {"a": 14.381, "b": 6.396, "c": 15.766, "beta": 91.53}, "sites": [["Ba", "2a", 0, 0, 0], ["Ba", "2a", 0.0095, 0, 0.2639], ["Ba", "2a", 0.1023, 0, 0.7586], ["Ba", "2a", 0.309, 0, 0.1306], ["Ba", "2a", 0.41, 0, 0.461], ["Ba", "2a", 0.7999, 0, 0.6299], ["Sr", "2a", 0.1245, 0, 0.4949], ["Sr", "2a", 0.3877, 0, 0.8198], ["Sr", "2a", 0.715, 0, 0.9479], ["Sr", "2a", 0.7287, 0, 0.3192], ["Au", "2a", 0.2127, 0, 0.9387], ["Au", "2a", 0.2268, 0, 0.3247], ["Au", "2a", 0.2807, 0, 0.6358], ["Au", "2a", 0.8273, 0, 0.1328], ["Au", "2a", 0.8885, 0, 0.8237], ["Au", "2a", 0.9107, 0, 0.4459]], "relaxed_in": "r²SCAN", "starting_structure": "a calculated one from the Alexandria database"}, "values": {"filled_shells": {"Ba 5p": {"electrons_per_atom": 6.0, "centre_eV": -14.56, "lower_mark_eV": -14.8, "upper_mark_eV": -14.4}, "Au 5d": {"electrons_per_atom": 9.9, "centre_eV": -4.85, "lower_mark_eV": -5.0, "upper_mark_eV": -4.7}}, "states_at_the_fermi_level_per_eV_per_atom": 0.76, "mean_states_per_eV_per_atom_in_ranges_from_the_fermi_level": {"−1.5 to 0 eV": 0.57, "−0.3 to 0 eV": 0.71, "0 to 0.3 eV": 0.83, "0 to 1.5 eV": 1.23}, "shares_at_the_fermi_level_percent": {"Ba 5d": 42, "Sr 4d": 21, "Au 5d": 1, "the rest": 36}, "states_at_the_fermi_level_per_eV_per_atom_of_its_element": {"Ba 5d": 0.86, "Sr 4d": 0.63, "Au 5d": 0.025}}, "ground_state": {"method": "r²SCAN", "program": "our DFT code", "energy_above_hull_meV_per_atom": 76, "magnetic_order": "none"}, "notes_on_the_results": {"notes": ["Within 1.5 eV of the Fermi level the density of states, per eV and atom and averaged over about 0.1 eV, is highest (1.61) at +0.80 eV. Within 1.5 eV of the Fermi level it is lowest (0.26) at the lower end of that range."]}, "run_times": {"this_property": ["Our DFT code, r²SCAN single point with density of states, 2 runs (16 atoms, 108 k-points, 605-point k-mesh for the density of states): 7.6 to 8.5 min each on 16 vCPUs (Intel Xeon).", "Of these, the runs added for the analysis of the shells (methods run: r²SCAN) used 2.0 vCPU-hours.", "Of these, the runs added for the analysis of the Fermi level (methods run: r²SCAN) used 2.3 vCPU-hours.", "A calculation may also rest on runs that weren't added for it."]}}